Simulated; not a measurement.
{"fragment": "Mo(N(CH3)2)2N", "formula": "MoC4H12N3", "face": "β-Mo₂N(001)", "about": "Part of a network of reactions for the thermal atomic layer deposition of Mo2N on itself. The slab was cut from the crystal at rev-vdW-DF2's lattice (a = 4.244, c = 7.987 Å), and is 10.3 Å thick, with its lowest 67% of atoms held and Mo and N outermost. In rev-vdW-DF2 it had the lowest surface energy of 12 endings with the film's own formula, of 8 low-index faces that aren't polar, each in its smallest cell. In rev-vdW-DF2's tests of this slab with Cl, CO and an adatom, a finer k-mesh than the energies' moved an energy of adsorption by up to 0.03 eV (1.3%), a wider cell (where the site was the same) by 0.01 eV (0.4%), and more held layers by 0.01 eV (0.6%), where the percentages are of those energies' mean size. In rev-vdW-DF2 3.5% of the bulk crystal's phonon modes are imaginary, down to 125i cm⁻¹, so it may distort, though this slab didn't. By that functional's static energies this ending would take up more N wherever the film is stable, so a lone fragment here binds to a face that would probably be partly covered. Vibrations are taken on a rigid slab, so by the reduced mass the stretch of a bond to one of its N, other than H's, can be a quarter or more too low. The film is taken to be this form of the crystal, though it may grow in another, or be amorphous.", "method": "Plane-wave PAW DFT. rev-vdW-DF2 made the structures and vibrations, from starts that learned potentials proposed, and r²SCAN+rVV10, optB88-vdW and RPBE are single points on those structures. optB88-vdW is close kin to rev-vdW-DF2, so their agreement shows little, and RPBE has no dispersion, so it binds large fragments too weakly. A star marks what is adsorbed. Each fragment is alone in its cell on a clean face, where a film that grows is crowded and rough. Energies are electronic, with no zero-point energy unless they say so. The slab is Mo72N36, with its lowest 72 atoms held, in a cell of 1.08 nm² by 27.5 Å, with a dipole correction. Its k-mesh is 2×2 shifted for structures and 3×3 shifted for energies, which are extrapolated from a Gaussian smearing of 0.2 eV. Each energy had a search for lower electronic states. rev-vdW-DF2's also tested for a magnet, and the other methods have spin only where it found one. Free molecules and solids were relaxed in rev-vdW-DF2 too, in cells and meshes of their own, and each method has one cutoff for them and the slab. Atoms count as bonded within 1.22 times the sum of their covalent radii plus 0.1 Å, and hollows of different stacking aren't told apart. Wavenumbers are with the slab held still, so by the reduced mass the stretch of a bond to one of its atoms is too low, by up to about half where that atom is much the lighter.", "search": "The learned potential PET-MAD relaxed 112 starts, which were made by docking it at random sites. It then tried 96 changes to the lowest. Another learned potential relaxed 144 more starts. DFT relaxed 4 of the proposed structures.", "known_errors": ["Against 9 binding energies of H, O and small molecules on Ru, Rh and Ir, derived from measurements, the mean absolute error was 0.33 eV (29% of the mean size) in rev-vdW-DF2, 0.49 (43%) in r²SCAN+rVV10, 0.33 (29%) in optB88-vdW and 0.29 (25%) in RPBE. In rev-vdW-DF2, all of them were too strong. RPBE's error is mostly that of NH₃ and two alkanes, which it binds too weakly or not at all. In rev-vdW-DF2, 7 differences between them of over 0.2 eV (0.61 on average) were 25% off, and 100% had the right sign. So rev-vdW-DF2 missed our pass mark (0.2 eV and 25%, with differences under 50% off and 85% right in sign). Trends between faces are barely tested. No measured case had a halogen, a precursor or a large ligand, or was on Mo or a compound.", "In all 26 whole reactions that were checked against tabulated enthalpies (of metal halides, carbonyls and RuO₄), all four methods put the way from the gaseous precursor to the film too far uphill, by a mean 1.6 to 1.9 eV a molecule (47% to 57% of the mean size). Their spread doesn't show this error, and how it's shared among the steps is unknown.", "A random 75 early fragments were searched again, about three times as hard and from another seed. In rev-vdW-DF2 that found a state over 0.1 eV lower (3% of a mean formation energy) in 6 of them, by at most 0.8 eV. The larger ones among them had had about 50 to 65 starts on PET-MAD, where later ones have 112."], "formation_energy_eV": {"reaction": "Mo(solid) + 4 CH4(g) + 3 NH3(g) → Mo(N(CH3)2)2N* + 6.5 H2(g)", "rev-vdW-DF2": 1.48, "r²SCAN+rVV10": 1.82, "optB88-vdW": 1.16, "RPBE": 4.46, "range": "3.30 eV, 148% of their mean size (0.66 eV without RPBE)", "signs": "agree"}, "in_rev-vdW-DF2": {"bonded": "Mo to 4 Mo; N to 1 Mo (×3)", "bonds_to_the_slab_Å": {"Mo1–Mo(s)": [2.72, 2.83, 2.83, 3.14], "N6–Mo(s)": [2.2], "N15–Mo(s)": [2.2], "N20–Mo(s)": [2.04]}, "own_bonds_Å": {"Mo1–N6": 2.13, "C2–N6": 1.47, "N6–C7": 1.48, "Mo1–N15": 2.13, "C11–N15": 1.47, "N15–C16": 1.47, "Mo1–N20": 1.73}, "bader_charge_e": -0.79, "bader_charges_e": {"Mo1": 1.2, "C2": 0.29, "N6": -1.1, "C7": 0.3, "C11": 0.3, "N15": -1.11, "C16": 0.29, "N20": -0.96}, "work_function_eV": {"clean": 4.15, "with_it": 3.49}, "d_band_centre_of_the_bonded_atoms_when_clean_eV": -0.3, "largest_move_of_a_slab_atom_Å": 0.14, "wavenumbers_cm-1": "84 89 102 106 146 153 168 181 198 232 248 275 279 286 296 298 299 328 443 454 456 507 511 867 907 915 1011 1014 1061 1065 1105 1107 1119 1124 1196 1199 1374 1375 1398 1398 1413 1414 1422 1424 1435 1436 1437 1440 2843 2871 2871 2875 2908 2916 2919 2922 2967 2971 3012 3025", "poses_and_their_eV_above_it_on_the_structures_mesh": [["Mo to 4 Mo; N to 1 Mo (×3)", 0.0], ["Mo to 4 Mo; N to 1 Mo (×3)", 0.23], ["Mo to 4 Mo; N to 1 Mo (×2); N to 2 Mo", 0.57]], "structure_Å": "Mo1 0.00 0.00 1.77; C2 -0.48 2.76 2.77; H3 0.54 2.87 2.37; H4 -0.99 3.74 2.67; H5 -0.43 2.52 3.85; N6 -1.23 1.71 2.05; C7 -2.52 1.53 2.72; H8 -3.09 0.72 2.26; H9 -2.37 1.28 3.79; H10 -3.11 2.47 2.67; C11 1.58 -2.48 2.74; H12 2.54 -3.04 2.70; H13 0.79 -3.07 2.27; H14 1.32 -2.32 3.80; N15 1.74 -1.19 2.05; C16 2.79 -0.43 2.75; H17 3.79 -0.90 2.61; H18 2.58 -0.39 3.83; H19 2.86 0.60 2.36; N20 -1.22 -1.23 1.78; Mo(s) -1.28 -1.28 -0.26; Mo(s) 1.67 1.66 -0.30; Mo(s) -1.21 1.68 -0.16; Mo(s) 1.69 -1.21 -0.15"}, "run_times": ["a search for a fragment's poses with the learned potential PET-MAD (128 atoms): 1,356 s on 16 vCPUs (Intel Xeon).", "relaxations with a learned potential, and not DFT (128 atoms): 24 s on one shared H100.", "rev-vdW-DF2 relaxation of a slab, 5 runs (108 to 128 atoms): 56 to 690 s each on 16 vCPUs (AMD EPYC, Intel Xeon).", "rev-vdW-DF2 single point on a slab, with a search for lower electronic states, 3 runs (108 to 128 atoms): 31 to 1,487 s each on 16 vCPUs (AMD EPYC, Intel Xeon).", "r²SCAN+rVV10 single point on a slab, with a search for lower electronic states, 2 runs (108 to 128 atoms): 227 to 671 s each on 16 vCPUs (AMD EPYC, Intel Xeon).", "optB88-vdW single point on a slab, with a search for lower electronic states, 2 runs (108 to 128 atoms): 95 to 290 s each on 16 vCPUs (Intel Xeon).", "RPBE single point on a slab, with a search for lower electronic states, 2 runs (108 to 128 atoms): 61 to 122 s each on 16 vCPUs (AMD EPYC, Intel Xeon).", "rev-vdW-DF2 force constants of an adsorbate by finite differences in the DFT code, 4 runs (128 atoms): 620 to 1,275 s each on 16 vCPUs (AMD EPYC, Intel Xeon)."]}